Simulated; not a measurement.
{"formula": "BaSrHfZrO6", "space_group": "F-43m", "property": "refractive index and optical absorption", "method": {"name": "r²SCAN by independent particles, moved to HSE06's gap, without excitons, local fields, phonons or spin–orbit coupling", "program": "dft", "known_error": "In our tests on 54 crystals with direct gaps over 1.2 eV, it missed the refractive index measured below the gap by 3% on average, while Abbe numbers were about a quarter too high, and absorption near the edge was often only half the measured."}, "notes": ["The remaining notes are on the crystal's structure and ground state.", "The gap in r²SCAN is typically 20 to 30% too narrow, by our tests."], "caution": "The crystal's structure or ground state is in some doubt; see the notes after the results.", "values": {"refractive_index_at_long_wavelengths": 2.0, "electronic_permittivity": 3.98, "refractive_index_at_589_nm": 2.03, "abbe_number": 39, "onset_of_direct_absorption_at_1_per_μm_eV": 5.25, "onset_above_band_gap_eV": 0.26, "onset_of_direct_absorption_at_10_per_μm_eV": 5.84, "direct_absorption_at_589_nm_per_μm": 0, "efficiency_of_an_ideal_solar_cell_0.5_μm_thick_by_direct_absorption_percent": 0.0}, "structure": {"cell": {"a": 8.326}, "sites": [["Ba", "4a", 0, 0, 0], ["Sr", "4b", 0.5, 0.5, 0.5], ["Hf", "4c", 0.25, 0.25, 0.25], ["Zr", "4d", 0.75, 0.75, 0.75], ["O", "24g", 0.0009, 0.25, 0.25]], "relaxed_in": "r²SCAN", "starting_structure": "a calculated one from the Materials Project"}, "ground_state": {"method": "r²SCAN", "program": "dft", "energy_above_hull_meV_per_atom": 26, "magnetic_order": "none"}, "notes_on_the_results": {"notes": ["Every transition is moved up by 0.97 eV, which makes the least direct gap 5.00 eV, as in HSE06. That is also its band gap.", "The transition across r²SCAN's least direct gap, at Γ, is forbidden or nearly so: its Kane energy 2|p|²/m is under 0.01 eV. The first transition at that point whose mean Kane energy is 1 eV or more lies 0.22 eV higher.", "Up to 12 eV, the mean ε₂, smoothed by 0.1 eV, has peaks of 8.0 at 8.1 eV and 5.3 at 11.0 eV.", "The onsets share the error of HSE06's gap. In our tests on crystals other than halides to which it gave 4 to 6 eV, HSE06 missed 14 measured band gaps by 0.4 eV on average, nearly always too narrow, and 28 edges of absorption by as much, either way.", "The remaining notes are on the crystal's structure and ground state.", "Another structure of this formula, one from the Materials Project in space group P2_1, lies 14 meV per atom below the crystal."]}, "run_times": {"this_property": ["HSE06 single point (10 atoms, 4×4×4 k-mesh): 9 s on 16 vCPUs (AMD EPYC).", "r²SCAN single point with independent-particle optics (10 atoms, 5×5×5 k-mesh, 99 bands, k·p interpolation between the k-points): 40 s on 4 vCPUs (AMD EPYC).", "r²SCAN single point with independent-particle optics (10 atoms, 5×5×5 k-mesh, 1 k-point for the optics, 39 empty bands): 9 s on 4 vCPUs (AMD EPYC).", "Together these used 5.7 vCPU-minutes."]}}